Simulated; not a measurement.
{"formula": "Na2PtBr4", "space_group": "I4/mmm", "property": "relaxed structure and formation energy", "method": {"name": "r²SCAN+rVV10", "program": "our DFT code"}, "notes": ["A learned potential took the relaxation's first steps, and DFT finished it. No distortion of lower symmetry was looked for, except any that an order of spins or orbitals brings, so the crystal may be unstable against one.", "The values with spin–orbit coupling rest on a further run, with no atom moved. All the others leave it out. In our tests on six compounds, our DFT code and VASP differed by 0.01 eV per atom on average in the coupling's effect on the formation energy.", "The hull is built from a list of measured and predicted phases of these elements, in the same method. Most of those were relaxed by a learned potential and then loosely by DFT, which in a few left the potential's cell as it was.", "In our tests the cohesive energies of 22 transition metals missed by 0.4 eV per atom on average, and a compound carries its elements' errors in proportion.", "Through its 8 Br, Na shares faces with 2 Na, edges with 4 Na and 4 Pt, and corners with 8 Na. Through its 4 Br, Pt shares edges with 8 Na.", "The formation energy is relative to bcc Na, fcc Pt and solid Br₂.", "In our tests on compounds of Rh, Ir, Pd, Pt or Au with oxygen or a halogen, the gap in r²SCAN+rVV10 was typically 30 to 50% narrower than HSE06's, which may itself be too wide.", "With spin–orbit coupling a gap in r²SCAN+rVV10 is usually too narrow, so it needn't be nearer the real one than the gap without."], "structure": {"cell": {"a": 7.079, "c": 7.687}, "sites": [["Na", "4d", 0, 0.5, 0.25], ["Pt", "2a", 0, 0, 0], ["Br", "8h", 0.2435, 0.2435, 0]], "relaxed_in": "r²SCAN+rVV10", "before_relaxation": {"source": "a calculated one from the Alexandria database", "space_group": "I4/mmm", "cell": {"a": 7.233, "c": 7.985}, "sites": [["Na", "4d", 0, 0.5, 0.25], ["Pt", "2a", 0, 0, 0], ["Br", "8h", 0.2401, 0.2401, 0]]}}, "values": {"formation_energy_eV_per_atom": -1.087, "energy_above_hull_meV_per_atom": 77, "cohesive_energy_eV_per_atom": 3.13, "band_gap_eV": 1.66, "gap_is_direct": false, "least_direct_gap_eV": 1.74, "density_g_per_cm3": 4.83, "volume_Å3_per_atom": 27.51, "magnetic_order": "none", "formation_energy_with_spin_orbit_eV_per_atom": -1.073, "band_gap_with_spin_orbit_eV": 1.49, "least_direct_gap_with_spin_orbit_eV": 1.57, "dimensions_of_bonding": 3, "is_polar": false, "nearest_neighbours_Å": {"Pt–Br": 2.44, "Na–Br": 3.16}, "neighbours": {"Na": "8 Br at 3.16 Å [NaBr₈ cube]", "Pt": "4 Br at 2.44 Å [PtBr₄ square]", "Br": "1 Pt at 2.44 Å and 4 Na at 3.16 Å"}, "shortest_distances_of_other_pairs_Å": {"Na–Na": 3.84}, "lowest_mixture_of_other_formulas": [{"formula": "Na2PtBr6", "space_group": "P2_1/c", "share_of_atoms": 0.429, "formation_energy_eV_per_atom": -1.01, "structure_is_by_analogy": true}, {"formula": "NaBr", "space_group": "Fm-3m", "share_of_atoms": 0.381, "formation_energy_eV_per_atom": -1.8, "structure_is_from": "the Materials Project"}, {"formula": "PtBr", "space_group": "R-3m", "share_of_atoms": 0.191, "formation_energy_eV_per_atom": -0.238, "structure_is_from": "Alexandria"}], "energy_above_that_mixture_meV_per_atom": 77}, "notes_on_the_results": {"notes": ["Another structure of this formula, one built by analogy in space group P4/mmm, lies 3 meV per atom below the crystal, which counts as a tie, and has nearly the same volume.", "No moments survive from a start with parallel spins.", "The band gap is indirect, from a point near k = (0.75, 0, 0) to the zone-boundary point k = (0.5, 0.5, 0.5). The least direct gap lies at the zone-boundary point k = (0.5, 0.5, 0). Here k is in the reciprocal axes of the conventional cell."], "on_the_method": {"known_error": "On compounds with a large volume per atom in our tests, it missed measured formation enthalpies by 0.06 eV per atom and volumes by 1.7% on average. Its competing phases and elements may have used any of our builds. Put on one zero, their energies agreed within 0.13 meV per atom in nine of ten, but about one magnetic run in fifty ended in another state."}}, "run_times": {"relaxation_and_ground_state": ["The learned potential PET-MAD, first guess at the structure, which DFT may not use (7 atoms): 12 s on 4 vCPUs (AMD EPYC).", "Our DFT code, r²SCAN+rVV10 single point, 3 runs (7 atoms): from 8 s (32 k-points) to 16 s (192 k-points) on 4 vCPUs (Intel Xeon), summing to 33 s.", "Our DFT code, r²SCAN+rVV10 relaxation (7 atoms, 75 k-points, 5 steps): 5 s on 4 vCPUs (AMD EPYC).", "Our DFT code, r²SCAN+rVV10 single point with band energies, 2 runs (7 atoms, 75 k-points): 9 s (bands at 37 k-points) and 10 s (bands at 15 k-points) on 4 vCPUs (Intel Xeon).", "Our DFT code, r²SCAN+rVV10+SOC single point with band energies (7 atoms, 32 k-points, bands at 9 k-points): 6 s on 4 vCPUs (AMD EPYC).", "Our DFT code, r²SCAN+rVV10+SOC single point with band energies (7 atoms, 32 k-points, with a search for the band edges over many further k-points): 7 s on 16 vCPUs (Intel Xeon).", "Together these used 6.9 vCPU-minutes."]}}